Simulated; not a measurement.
{"formula": "C16H24N6O22", "space_group": "P-1", "property": "Bader charges", "method": {"name": "r²SCAN+rVV10, with Bader's analysis of the density", "program": "our DFT code", "known_error": "In our tests on over 100 crystals, our DFT code's and VASP's mean charges of an element differed by 0.01 e in the median, and by about 0.3 e at most, in perchlorates, where our DFT code's match a calculation with all the electrons."}, "notes": ["Sites are numbered by element in the order of the structure's list, and are given only where an element's atoms differ by 0.05 e or more.", "A Bader charge is not an oxidation state: in a salt it's usually smaller, and in an alloy it also counts how the atoms share the space.", "Our own script averages the atoms' charges, and gives any maximum of the density on a bond between two like atoms of a non-metal or metalloid to those atoms.", "The remaining notes are on the crystal's structure and ground state.", "In a crystal of molecules, the gap in r²SCAN+rVV10 was typically 35 to 45% narrower than by G₀W₀ in our tests."], "structure": {"cell": {"a": 7.136, "b": 9.175, "c": 9.391, "alpha": 83.03, "beta": 85.15, "gamma": 73.17}, "sites": [["C", "2i", 0.1119, 0.2597, 0.3313], ["C", "2i", 0.1417, 0.9714, 0.1947], ["C", "2i", 0.1656, 0.2405, 0.175], ["C", "2i", 0.1868, 0.1075, 0.11], ["C", "2i", 0.2603, 0.3558, 0.9633], ["C", "2i", 0.2813, 0.2228, 0.8971], ["C", "2i", 0.3222, 0.4896, 0.8881], ["C", "2i", 0.3396, 0.2084, 0.7397], ["H", "2i", 0.0158, 0.6224, 0.3064], ["H", "2i", 0.1765, 0.7548, 0.1888], ["H", "2i", 0.1791, 0.5287, 0.2015], ["H", "2i", 0.1924, 0.887, 0.536], ["H", "2i", 0.2368, 0.2354, 0.5103], ["H", "2i", 0.3244, 0.9189, 0.8804], ["H", "2i", 0.3011, 0.7069, 0.8945], ["H", "2i", 0.3256, 0.4812, 0.5783], ["H", "2i", 0.3389, 0.5451, 0.4016], ["H", "2i", 0.3711, 0.6528, 0.5279], ["H", "2i", 0.3741, 0.8454, 0.7315], ["H", "2i", 0.3987, 0.8805, 0.4641], ["O", "2i", 0.0475, 0.661, 0.6288], ["O", "2i", 0.0573, 0.9819, 0.3135], ["O", "2i", 0.1547, 0.6039, 0.2727], ["O", "2i", 0.1986, 0.8488, 0.127], ["O", "2i", 0.2285, 0.3056, 0.6508], ["O", "2i", 0.2457, 0.6155, 0.947], ["O", "2i", 0.2618, 0.1967, 0.4106], ["O", "2i", 0.3306, 0.8374, 0.5471], ["O", "2i", 0.3785, 0.8229, 0.8361], ["O", "2i", 0.4408, 0.4719, 0.7851], ["O", "2i", 0.4821, 0.1021, 0.7077], ["N", "2i", 0.201, 0.3633, 0.1009], ["N", "2i", 0.2453, 0.1, 0.9718], ["N", "2i", 0.3972, 0.5389, 0.5014]], "relaxed_in": "r²SCAN+rVV10", "starting_structure": "a measured one from the Crystallography Open Database"}, "values": {"mean_charges_e": {"C": 1.19, "H": 0.62, "O": -1.24, "N": -1.11}, "charges_of_unlike_sites_e": {"C1": 1.78, "C2": 1.76, "C3": 0.62, "C4": 0.62, "C5": 0.6, "C6": 0.59, "C7": 1.77, "C8": 1.79, "H1": 0.64, "H2": 0.66, "H3": 0.63, "H4": 0.62, "H5": 0.66, "H6": 0.63, "H7": 0.67, "H8": 0.53, "H9": 0.55, "H10": 0.56, "H11": 0.65, "H12": 0.64, "N1": -1.26, "N2": -1.26, "N3": -0.81}, "mean_basin_volumes_Å3": {"C": 6.2, "H": 1.7, "O": 16.5, "N": 13.2}}, "ground_state": {"method": "r²SCAN+rVV10", "program": "our DFT code", "energy_above_hull_meV_per_atom": 148, "magnetic_order": "none"}, "notes_on_the_results": {"notes": ["The remaining notes are on the crystal's structure and ground state.", "Its volume ends 6% smaller than in the measured structure from which it began. The calculation leaves out thermal and zero-point expansion."]}, "run_times": {"this_property": ["Our DFT code, r²SCAN+rVV10 single point with Bader charges (68 atoms, 72 k-points): 59 s on 16 vCPUs (Intel Xeon)."]}}